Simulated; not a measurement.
{"material": "amorphous Ta₆₄Al₃₆ oxide", "family": "amorphous high-κ oxides", "design": {"base": "Ta", "second": "Al", "second_percent": 36, "third": null, "third_percent": 0, "fourth": null, "fourth_percent": 0, "nitrogen": 0}, "nominal_atomic_percent": {"Al": 11.46, "O": 68.15, "Ta": 20.38}, "method": "One cell of this glass, which learned potentials quenched from the melt and DFT then relaxed. One cell's values scatter about the glass's. Springs kept the hot anions from pairing. So fast a quench leaves more disorder than a real glass has, and the composition may really crystallise or unmix. VASP then calculated the cells in r²SCAN+rVV10 at one k-point, without spin. A cell counts as relaxed if no force is over 0.15 eV/Å. A learned potential proposes how the ions follow a strain or a field, and directions in which it slides are pinned. That can leave one cell's modulus a fifth too high. The moduli are Voigt's averages, an upper bound. Neighbours are counted within 1.32 times the cation's usual distance to its three nearest anions, and their means are over the cations. The mean bond length averages each kind of bond's median. The formation energy is from the elements' crystals and molecules, whose runs had their own cutoff and k-meshes, with no correction. The electrons' responses are plain r²SCAN's. The spectrum is of independent electrons on a finer mesh, with the empty bands raised by HSE06's shift. Tauc's line is fitted where α is 30,000 to 200,000 per cm, and no gap is given where it ends well below the cells' lowest transitions. The index is at 633 nm, from ε∞ in a finite field, with that spectrum's dispersion.", "check_against_measurements": {"summary": "Against measurements on dense films and bulk glasses of oxides and oxynitrides, this method's mean error, and its root-mean-square error in a change, were: density 1% low and 5% (45 cases); Young's modulus 18% low and 21% (29 cases); index 1% high and 3% (34 cases); dielectric constant κ 3% low and 37% (76 cases); Tauc gap 13% low and 23% (31 cases, and 1 with no value). Over amorphous materials of all sorts, they were 1% high and 2% for 50 bond lengths, and 1% high and 13% for 53 coordination numbers. No formation energy or thermal conductivity was compared.", "properties": {"density": {"bar": "met", "least_change_taken_as_resolved": "12%"}, "Young's modulus": {"bar": "missed, with an error in a change of 21% (23% among films), against a bar of 11% and 64% for predicting no change", "least_change_taken_as_resolved": "26%"}, "refractive index": {"bar": "missed, with an error in a change of 4.1% among films, against a bar of 3.5% and 19% for predicting no change", "least_change_taken_as_resolved": "7%"}, "dielectric constant κ": {"bar": "missed, with an error in a change of 37% (45% among films), against a bar of 15% and 90% for predicting no change", "least_change_taken_as_resolved": "57%"}, "Tauc gap": {"bar": "missed, with an error in a change of 23%, against a bar of 9% and 39% for predicting no change", "least_change_taken_as_resolved": "26%"}, "mean bond length": {"bar": "missed, with an error in a change of 2.7% among films, against a bar of 2% and 22% for predicting no change", "least_change_taken_as_resolved": "4%"}, "mean coordination number": {"bar": "missed, with an error in a change of 13% (15% among films), against a bar of 10% and 69% for predicting no change", "least_change_taken_as_resolved": "17%"}}}, "atoms_in_the_cell": {"Al": 12, "O": 68, "Ta": 20}, "density_g_per_cm3": 5.946, "youngs_modulus_gpa": 80.084, "mean_coordination": 4.969, "mean_bond_length_angstrom": 1.891, "formation_energy_ev_per_atom": -3.054, "bulk_modulus_gpa": 58.792, "shear_modulus_gpa": 31.456, "failures": [], "structure_from_the_learned_potential": {"cubic_cell_side_angstrom": 11.243, "positions_angstrom": {"Al": [[7.213, 2.401, 1.28], [6.432, 6.707, 9.19], [6.211, 3.883, 3.774], [0.258, 6.764, 11.208], [9.25, 0.847, 1.762], [1.042, 8.65, 4.204], [5.734, 9.738, 8.992], [2.299, 9.624, 7.056], [4.307, 4.899, 8.035], [9.854, 3.586, 6.911], [6.553, 9.247, 5.924], [10.754, 9.672, 1.802]], "O": [[8.306, 0.462, 3.215], [9.474, 6.283, 3.535], [1.869, 1.512, 2.366], [6.089, 10.274, 2.3], [10.504, 7.962, 0.836], [1.845, 0.593, 4.69], [3.813, 2.201, 6.303], [2.806, 8.48, 8.237], [7.951, 7.078, 8.433], [4.119, 8.578, 0.003], [6.465, 7.506, 5.973], [0.788, 6.915, 4.483], [3.742, 5.78, 9.483], [6.724, 9.695, 10.466], [10.572, 0.686, 9.009], [3.906, 11.145, 0.782], [9.77, 10.739, 0.676], [8.817, 4.907, 7.57], [3.361, 9.82, 3.08], [8.989, 2.633, 1.383], [9.027, 6.839, 5.981], [11.211, 3.132, 7.934], [7.405, 7.499, 1.297], [0.63, 5.345, 0.923], [1.254, 0.82, 10.91], [4.49, 11.003, 9.157], [7.61, 0.764, 0.711], [3.346, 4.982, 6.612], [6.548, 5.103, 2.545], [4.473, 3.95, 4.043], [2.331, 1.765, 8.737], [1.692, 7.483, 10.584], [6.161, 5.854, 10.707], [6.099, 3.201, 0.195], [10.711, 0.231, 2.802], [10.269, 4.136, 5.273], [9.157, 10.875, 6.664], [11.111, 3.167, 2.672], [7.947, 0.649, 9.189], [2.34, 9.196, 5.344], [8.647, 2.335, 7.092], [0.901, 10.435, 7.628], [6.863, 1.09, 5.485], [11.036, 3.111, 10.759], [1.528, 3.242, 4.725], [10.535, 6.293, 9.814], [3.483, 10.979, 6.778], [4.204, 5.351, 0.944], [11.207, 5.892, 6.999], [9.452, 9.643, 9.59], [4.934, 7.685, 2.329], [9.375, 9.044, 2.823], [4.413, 3.412, 8.975], [10.384, 1.206, 5.01], [5.308, 10.094, 4.986], [6.928, 4.633, 5.237], [6.61, 10.119, 7.479], [9.27, 5.463, 1.082], [5.294, 8.025, 8.98], [7.73, 9.95, 4.785], [4.562, 0.89, 3.795], [0.954, 9.127, 2.551], [5.859, 1.651, 7.858], [10.88, 9.525, 4.957], [5.952, 5.526, 7.879], [10.468, 8.347, 7.668], [3.31, 2.911, 0.165], [6.577, 2.339, 2.948]], "Ta": [[9.867, 6.609, 8.146], [0.495, 2.038, 9.337], [7.504, 0.95, 7.295], [3.333, 7.651, 9.794], [2.634, 1.251, 0.751], [4.64, 4.122, 10.803], [3.462, 10.867, 4.695], [7.344, 5.934, 6.483], [6.439, 0.253, 3.857], [8.229, 10.74, 10.589], [10.532, 4.052, 1.111], [10.558, 5.98, 5.143], [10.349, 10.2, 8.001], [9.115, 7.277, 2.009], [3.232, 3.626, 5.345], [4.008, 1.193, 8.047], [5.828, 6.331, 1.405], [4.527, 9.499, 1.685], [0.537, 1.773, 3.859], [9.543, 10.7, 4.54]]}}, "structure_relaxed_by_dft": {"cubic_cell_side_angstrom": 11.2, "positions_angstrom": {"Al": [[7.248, 2.407, 1.26], [6.387, 6.705, 9.175], [6.194, 3.917, 3.695], [0.303, 6.832, 11.199], [9.246, 0.833, 1.73], [1.074, 8.639, 4.206], [5.734, 9.758, 8.96], [2.296, 9.614, 7.12], [4.23, 4.932, 8.0], [9.821, 3.634, 6.85], [6.534, 9.243, 5.9], [10.715, 9.617, 1.785]], "O": [[8.276, 0.471, 3.174], [9.317, 6.329, 3.547], [1.869, 1.359, 2.317], [6.027, 10.194, 2.31], [10.418, 7.956, 0.843], [1.815, 0.607, 4.726], [3.817, 2.133, 6.209], [2.776, 8.498, 8.335], [7.915, 7.084, 8.449], [4.42, 8.034, 0.257], [6.419, 7.512, 5.968], [0.776, 6.902, 4.45], [3.571, 5.783, 9.413], [6.717, 9.655, 10.43], [10.43, 0.718, 8.986], [3.656, 10.626, 0.694], [9.779, 10.701, 0.636], [8.755, 4.924, 7.538], [3.33, 9.722, 3.207], [9.016, 2.627, 1.354], [8.974, 6.875, 5.987], [11.174, 3.12, 7.841], [7.271, 7.476, 1.254], [0.66, 5.377, 0.908], [1.229, 0.789, 10.799], [4.518, 11.048, 9.17], [7.605, 0.757, 0.71], [3.318, 4.95, 6.55], [6.498, 5.082, 2.414], [4.467, 3.944, 3.972], [2.318, 1.8, 8.66], [1.762, 7.65, 10.758], [6.029, 5.779, 10.625], [6.208, 3.162, 0.101], [10.677, 0.201, 2.776], [10.186, 4.148, 5.189], [9.106, 10.868, 6.608], [11.162, 3.174, 2.597], [7.863, 0.658, 9.145], [2.319, 9.176, 5.414], [8.632, 2.373, 7.034], [0.913, 10.482, 7.652], [6.821, 1.118, 5.442], [11.046, 3.155, 10.662], [1.526, 3.236, 4.668], [10.602, 6.374, 9.757], [3.498, 10.931, 6.82], [4.125, 5.172, 0.955], [11.121, 5.844, 6.958], [9.413, 9.579, 9.514], [4.894, 7.533, 2.652], [9.307, 9.048, 2.799], [4.357, 3.427, 8.916], [10.323, 1.224, 4.94], [5.293, 10.112, 4.997], [6.898, 4.653, 5.17], [6.588, 10.126, 7.441], [9.247, 5.48, 1.077], [5.252, 8.048, 8.976], [7.687, 9.918, 4.739], [4.513, 0.891, 3.721], [0.963, 9.086, 2.54], [5.865, 1.752, 7.808], [10.851, 9.494, 4.943], [5.879, 5.554, 7.846], [10.478, 8.349, 7.572], [3.533, 2.574, 0.164], [6.565, 2.347, 2.909]], "Ta": [[9.829, 6.646, 8.117], [0.482, 2.032, 9.255], [7.491, 0.992, 7.251], [3.361, 7.609, 9.851], [2.636, 1.001, 0.712], [4.674, 3.997, 10.775], [3.458, 10.86, 4.756], [7.295, 5.928, 6.457], [6.404, 0.295, 3.816], [8.222, 10.701, 10.534], [10.535, 4.066, 1.071], [10.481, 5.995, 5.096], [10.31, 10.198, 7.946], [8.987, 7.262, 1.974], [3.236, 3.602, 5.278], [4.027, 1.261, 8.023], [5.642, 6.352, 1.379], [4.5, 9.279, 1.844], [0.555, 1.75, 3.813], [9.5, 10.647, 4.484]]}}, "run_times": ["melt and quench on the learned potential PET-MAD-S 1.6, 4 runs (100 to 101 atoms): 3,016 to 3,849 s each on 4 vCPUs (Intel Xeon).", "r²SCAN+rVV10 relaxation in VASP, 6 runs (100 to 101 atoms): 355 to 1,290 s each on 16 vCPUs (AMD EPYC, Intel Xeon).", "r²SCAN response to a field in VASP, 4 runs (100 to 101 atoms): 854 to 2,038 s each on 16 vCPUs (AMD EPYC, Intel Xeon).", "r²SCAN+rVV10 force constants in VASP, 4 runs (100 to 101 atoms): 520 to 728 s each on 16 vCPUs (AMD EPYC).", "r²SCAN+rVV10 elastic constants in VASP, 5 runs (100 to 101 atoms): 841 to 1,160 s each on 16 vCPUs (AMD EPYC, Intel Xeon).", "HSE06 levels in VASP, 4 runs (100 to 101 atoms): 150 to 241 s each on 16 vCPUs (AMD EPYC, Intel Xeon).", "r²SCAN optical spectrum in VASP, 4 runs (100 to 101 atoms): 477 to 1,063 s each on 16 vCPUs (AMD EPYC, Intel Xeon).", "r²SCAN response to a field in VASP (again, by damped steps, as the Born charges had missed their sum rule) (100 atoms): 4,530 s on 16 vCPUs (AMD EPYC).", "melt and quench on the learned potential PET-MAD-S 1.6 (with VASP's single points, to correct its pressure), 2 runs (100 to 101 atoms): 3,043 to 3,087 s each on 4 vCPUs (Intel Xeon).", "r²SCAN+rVV10 elastic constants in VASP, with no result: 868 s on 16 vCPUs (AMD EPYC)."]}